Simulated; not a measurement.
{"formula": "CaMg8Ag4", "space_group": "I4/mmm", "property": "relaxed structure and formation energy", "method": {"name": "r²SCAN", "program": "dft", "known_error": "On alloys and other crystals with few anions or none in our tests, it missed measured formation enthalpies by 0.05 eV per atom and volumes by 1.5% on average. Its competing phases and elements may have used any of our builds. Put on one zero, their energies agreed within 0.13 meV per atom in nine of ten, but about one magnetic run in fifty ended in another state."}, "notes": ["A learned potential took the relaxation's first steps, and DFT finished it. No distortion of lower symmetry was looked for, except any that an order of spins or orbitals brings, so the crystal may be unstable against one.", "The hull is built from a list of measured and predicted phases of these elements, in the same method. Most of those were relaxed by a learned potential and then loosely by DFT, which in a few left the potential's cell as it was.", "In our tests the cohesive energies of 22 transition metals missed by 0.4 eV per atom on average, and a compound carries its elements' errors in proportion.", "The states at the Fermi level are averaged over about 0.1 eV.", "A label such as Mg1 counts that element's sites, in the structure's order.", "The formation energy is relative to fcc Ca, hcp Mg and fcc Ag.", "Our list of phases has no other structure of this formula, so none was compared."], "structure": {"cell": {"a": 9.82, "c": 5.667}, "sites": [["Ca", "2a", 0, 0, 0], ["Mg", "8i", 0.3442, 0, 0], ["Mg", "8j", 0.2824, 0.5, 0], ["Ag", "8f", 0.25, 0.25, 0.25]], "relaxed_in": "r²SCAN", "before_relaxation": {"source": "a calculated one from the Alexandria database", "space_group": "I4/mmm", "cell": {"a": 9.886, "c": 5.703}, "sites": [["Ca", "2a", 0, 0, 0], ["Mg", "8i", 0.344, 0, 0], ["Mg", "8j", 0.2832, 0.5, 0], ["Ag", "8f", 0.25, 0.25, 0.25]]}}, "values": {"formation_energy_eV_per_atom": -0.165, "energy_above_hull_meV_per_atom": 11, "cohesive_energy_eV_per_atom": 2.26, "band_gap_eV": 0.0, "states_at_fermi_level_per_eV_per_atom": 0.42, "unenhanced_sommerfeld_coefficient_mJ_per_K2_per_mol_of_atoms": 0.99, "density_g_per_cm3": 4.05, "volume_Å3_per_atom": 21.02, "magnetic_order": "none", "dimensions_of_bonding": 3, "is_polar": false, "nearest_neighbours_Å": {"Ag–Ag": 2.83, "Mg–Ag": 2.85, "Ca–Mg": 3.38}, "neighbours": {"Ca": "12 Mg (4 at 3.38 and 8 at 3.55 Å) and 8 Ag at 3.75 Å", "Mg1": "4 Ag at 2.98 Å, 9 Mg (5 at 3.06 to 3.17 and 4 at 3.57 Å) and 1 Ca at 3.38 Å", "Mg2": "4 Ag at 2.85 Å, 6 Mg (2 at 3.02, 2 at 3.09 and 2 at 3.17 Å) and 2 Ca at 3.55 Å [distorted icosahedron]", "Ag": "2 Ag at 2.83 Å, 8 Mg (4 at 2.85 and 4 at 2.98 Å) and 2 Ca at 3.75 Å [icosahedron]"}, "lowest_mixture_of_other_formulas": [{"formula": "Mg2Ag", "space_group": "Fd-3m", "share_of_atoms": 0.692, "formation_energy_eV_per_atom": -0.16, "structure_is_from": "Alexandria"}, {"formula": "CaMg2Ag", "space_group": "Cmcm", "share_of_atoms": 0.308, "formation_energy_eV_per_atom": -0.213, "structure_is_from": "OQMD"}], "energy_above_that_mixture_meV_per_atom": 11}, "notes_on_the_results": {"notes": ["The relaxed crystal is itself among the listed phases, one from Alexandria.", "No lower state came from starting with parallel spins."]}, "run_times": {"relaxation_and_ground_state": ["The learned potential PET-MAD, first guess at the structure, which DFT may not use (13 atoms): 12 s on 4 vCPUs (Intel Xeon).", "r²SCAN single point, 5 runs (13 atoms): from 11 s (32 k-points, spin-polarised) to 17 s (108 k-points, spin-polarised, light settings) on 4 vCPUs, summing to 71 s.", "r²SCAN relaxation (13 atoms, 160 k-points, 5 steps): 19 s on 4 vCPUs (Intel Xeon 6975P-C).", "r²SCAN single point with band energies (13 atoms, 160 k-points, bands at 84 k-points): 31 s on 4 vCPUs (Intel Xeon Platinum 8488C).", "Together these used 8.9 vCPU-minutes."]}}